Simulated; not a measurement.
{"formula": "Nb2Mn3Ga", "space_group": "C2", "property": "Bader charges", "method": {"name": "r²SCAN, with Bader's analysis of the density", "program": "our DFT code", "known_error": "In our tests on over 100 crystals, our DFT code's and VASP's mean charges of an element differed by 0.01 e in the median, and by about 0.3 e at most, in perchlorates, where our DFT code's match a calculation with all the electrons."}, "notes": ["Sites are numbered by element in the order of the structure's list, and are given only where an element's atoms differ by 0.05 e or more.", "A Bader charge is not an oxidation state: in a salt it's usually smaller, and in an alloy it also counts how the atoms share the space.", "Our own script averages the atoms' charges, and gives any maximum of the density on a bond between two like atoms of a non-metal or metalloid to those atoms.", "Electrons between the atoms, as in an electride, count as an atom's unless the density has a maximum there.", "The remaining notes are on the crystal's structure and ground state.", "A non-collinear magnetic order, of which none was calculated, may be lower.", "r²SCAN can give a metal moments that are too large, or that the real one lacks, and can choose the wrong order.", "r²SCAN's large moments on Mn made several metals' volumes over 5% too large in our tests."], "values": {"mean_charges_e": {"Nb": 0.62, "Mn": -0.2, "Ga": -0.63}, "charges_of_unlike_sites_e": {"Mn1": -0.16, "Mn2": -0.22}, "mean_basin_volumes_Å3": {"Nb": 16.6, "Mn": 13.6, "Ga": 15.4}}, "structure": {"cell": {"a": 8.713, "b": 4.934, "c": 5.104, "beta": 125.3}, "sites": [["Nb", "4c", 0.1274, 0, 0.3753], ["Mn", "2a", 0, 0.4903, 0], ["Mn", "4c", 0.2487, 0.2174, 0.9894], ["Ga", "2b", 0, 0.4899, 0.5]], "relaxed_in": "r²SCAN", "starting_structure": "a calculated one from the Alexandria database"}, "ground_state": {"method": "r²SCAN", "program": "our DFT code", "energy_above_hull_meV_per_atom": 15, "magnetic_order": "antiferromagnetic"}, "notes_on_the_results": {"notes": ["The remaining notes are on the crystal's structure and ground state.", "The crystal's relaxation began in space group R-3m with 6 atoms in the primitive cell, and didn't keep that symmetry."]}, "run_times": {"this_property": ["Our DFT code, r²SCAN single point with Bader charges (12 atoms, 512 k-points, spin-polarised): 65 s on 16 vCPUs (AMD EPYC)."]}}